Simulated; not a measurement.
{"formula": "Fe3Rh2Ir6", "space_group": "P-1", "property": "Bader charges", "method": {"name": "r²SCAN, with Bader's analysis of the density", "program": "our DFT code", "known_error": "In our tests on over 100 crystals, our DFT code's and VASP's mean charges of an element differed by 0.01 e in the median, and by about 0.3 e at most, in perchlorates, where our DFT code's match a calculation with all the electrons."}, "notes": ["Sites are numbered by element in the order of the structure's list, and are given only where an element's atoms differ by 0.05 e or more.", "A Bader charge is not an oxidation state: in a salt it's usually smaller, and in an alloy it also counts how the atoms share the space.", "Our own script averages the atoms' charges, and gives any maximum of the density on a bond between two like atoms of a non-metal or metalloid to those atoms.", "Electrons between the atoms, as in an electride, count as an atom's unless the density has a maximum there.", "The values leave out spin–orbit coupling.", "The remaining notes are on the crystal's structure and ground state.", "r²SCAN puts the magnetic metals Cr, Fe and Co too low in energy beside many of their compounds, so one that has been made can seem unstable, most of all where that element is among its competing phases.", "r²SCAN can give a metal moments that are too large, or that the real one lacks, and can choose the wrong order."], "values": {"mean_charges_e": {"Fe": 0.77, "Rh": -0.12, "Ir": -0.35}, "charges_of_unlike_sites_e": {"Ir1": -0.26, "Ir2": -0.35, "Ir3": -0.42}, "mean_basin_volumes_Å3": {"Fe": 9.6, "Rh": 13.8, "Ir": 15.6}}, "structure": {"cell": {"a": 4.623, "b": 6.046, "c": 6.011, "alpha": 107.57, "beta": 104.84, "gamma": 98.31}, "sites": [["Fe", "1a", 0, 0, 0], ["Fe", "2i", 0.0922, 0.8137, 0.3633], ["Rh", "2i", 0.2698, 0.4526, 0.0893], ["Ir", "2i", 0.1855, 0.6415, 0.7252], ["Ir", "2i", 0.3521, 0.2669, 0.45], ["Ir", "2i", 0.4576, 0.0917, 0.8144]], "relaxed_in": "r²SCAN", "starting_structure": "a calculated one from the Alexandria database"}, "ground_state": {"method": "r²SCAN", "program": "our DFT code", "energy_above_hull_meV_per_atom": 48, "magnetic_order": "antiferromagnetic"}, "run_times": {"this_property": ["Our DFT code, r²SCAN single point with Bader charges (22 atoms, 320 k-points, spin-polarised): 4.1 min on 16 vCPUs (AMD EPYC)."]}}